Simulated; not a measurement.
{"formula": "Y8GeP3S4", "space_group": "R-3m", "property": "surface energy and work function", "of": {"face": "(0 0 0 1)", "terminations": ["4 S, with 4 Y at 1.68 Å beneath it as cut", "4 Y, with GeP3 at 1.58 Å beneath it as cut"]}, "method": {"name": "r²SCAN on a slab", "program": "dft", "known_error": "In our r²SCAN tests, work functions were 0.2 eV too low on average and up to 0.7 (37 faces of 16 crystals), and five elements' mean surface energies within 21% of measurement; compounds' are untested."}, "notes": ["The surface stress is rough: in our test on one face of a metal, it went from 0.8 to 1.9 N/m with the mesh and the thickness.", "The cut breaks 21.8 Y–S (2.84 to 2.86 Å) bonds per nm², for the two new faces together.", "The slab's two sides differ, so its energy and stress are their means, and any pair of numbers is in the order of the terminations.", "The slab is bare and stoichiometric. A learned potential (PET-OMat) chose its cut and starting positions, from which r²SCAN relaxed it, with its middle held. A reconstruction may have been missed, and no other thickness was tried."], "values": {"mean_surface_energy_J_per_m2": 1.72, "work_function_eV": [6.96, 3.73], "mean_tensile_surface_stress_averaged_over_directions_N_per_m": -0.1, "outer_atoms_move_out_from_slab_middle_A": [{"S": -0.12}, {"Y": -0.03}]}, "structure": {"cell": {"a": 7.982, "c": 19.531}, "sites": [["Y", "6c", 0, 0, 0.2531], ["Y", "18h", 0.166, 0.834, 0.5856], ["Ge", "3a", 0, 0, 0], ["P", "9e", 0.5, 0, 0], ["S", "3b", 0, 0, 0.5], ["S", "9d", 0.5, 0, 0.5]], "relaxed_in": "r²SCAN", "starting_structure": "a calculated one from the Alexandria database", "slab": {"atoms": 32, "thickness_A": 13.0, "surface_cell": {"a": 7.98, "b": 7.98, "gamma": 120.0}}}, "ground_state": {"method": "r²SCAN", "program": "dft", "energy_above_hull_meV_per_atom": 7, "magnetic_order": "none"}, "notes_on_the_results": {"notes": ["Another cut of this face gives 1.33 J/m², as the mean of its two sides."]}, "run_times": {"this_property": ["The learned potential PET-OMat, first guess at the structure, which DFT may not use (16 atoms): 8 s on 4 vCPUs (AMD EPYC).", "The learned potential PET-OMat, screening and relaxations of candidate slabs, 3 runs (at most 112 atoms): from 40 s (1 face) to 2.0 min (12 faces) on 16 vCPUs (AMD EPYC), summing to 3.7 min.", "r²SCAN relaxation in a fixed cell, 4 runs (32 atoms, 25 k-points, cell with vacuum): from 54 s (5 steps) to 2.0 min (4 steps) on 16 vCPUs, summing to 5.1 min.", "r²SCAN single point, 7 runs: from 38 s (16 atoms, 490 k-points) to 90 s (32 atoms, 49 k-points, cell with vacuum) on 16 vCPUs (Intel Xeon), summing to 6.8 min.", "Together these used 4.2 vCPU-hours.", "These runs were for 4 cuts of its faces together."]}}